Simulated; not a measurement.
{"formula": "Hf3O3N2", "space_group": "Cmcm", "property": "large polarons", "method": {"name": "r²SCAN, by Fröhlich's model and Feynman's solution of it, from the band masses, the Born charges and the vibrations at Γ", "program": "dft", "known_error": "In our tests on six simple semiconductors and halides, the electrons' coupling lay within 20% of the value that follows from measurements in five (listed by Devreese, arXiv:cond-mat/0004497) and was half of it in CuCl (whose measured phonon we took from memory), and holes, edges of d or f bands and compounds of Pb, Bi or Po weren't tested."}, "notes": ["Spin–orbit coupling is left out. Where an edge is made of the levels of Hf, other than s levels, it can change that carrier's mass severalfold, and the other values change with the mass.", "Masses are in electron masses, at the polar phonons' energy from each band edge, and α is the Fröhlich coupling. The model leaves out short-range forces, which can trap a carrier whatever its α.", "Here k is in the reciprocal vectors of the cell that is given.", "The remaining notes are on the crystal's structure and ground state.", "The gap in r²SCAN is typically 20 to 30% too narrow, by our tests."], "caution": "The crystal's structure or ground state is in some doubt; see the notes after the results.", "structure": {"cell": {"a": 4.031, "b": 10.51, "c": 10.535}, "sites": [["Hf", "4c", 0, 0.1918, 0.25], ["Hf", "8f", 0, 0.1438, 0.5571], ["O", "4c", 0, 0.7519, 0.25], ["O", "8f", 0, 0.0436, 0.116], ["N", "8f", 0, 0.3008, 0.0789]], "relaxed_in": "r²SCAN", "starting_structure": "a calculated one from the Materials Project"}, "values": {"electron_frohlich_coupling": 2.5, "electron_polaron_binding_meV": 211, "electron_polaron_mass_m_e": 2.5, "hole_frohlich_coupling": 2.03, "hole_polaron_binding_meV": 173, "hole_polaron_mass_m_e": null, "mean_longitudinal_polar_phonon_meV": 83}, "ground_state": {"method": "r²SCAN", "program": "dft", "energy_above_hull_meV_per_atom": 25, "magnetic_order": "none"}, "notes_on_the_results": {"notes": ["ε∞ is 5.01 and ε₀ is 16.8, and 1/ε∞ − 1/ε₀, as a mean over directions, is 0.139. The longitudinal polar modes that screen most lie between 67 and 96 meV.", "Electrons, at the zone-boundary point k = (0, 1, 0): the conductivity mass is 1.2, and α uses ⟨√m⟩² = 1.8. Summed over the polar modes, α is 2.50, and with a mean phonon of 81 meV the length √(ħ/2mω) is 5.1 Å. That is only a few atomic spacings, so the model's values are rough, and the carrier may well trap itself and hop. The polaron is bound by 211 meV, and its mass is 2.5. With the band's anisotropy, the coupling adds to the polaron's mass, to first order, as α = 3.53 would in a round band. By direction and band, the masses run from about 0.61 to 14 or more, so one mass stands for them only roughly.", "Holes, at Γ: the conductivity mass is 1.5, and α uses ⟨√m⟩² = 1.3. Summed over the polar modes, α is 2.03, and with a mean phonon of 83 meV the length √(ħ/2mω) is 6.0 Å. The polaron is bound by 173 meV, and its mass is 2.3. Another valley at a point near k = (0.23, 1, 0), 0.05 eV further from the gap, is left out. By another interpolation of the bands, summed over the whole zone with any other valleys, the conductivity mass is about 1.3 instead, so the polaron's mass counts as no value.", "Each band within 0.12 eV of an edge is calculated out to 0.4 Å⁻¹ from it, and interpolated smoothly between the calculated directions. The conductivity mass is from the carriers' mean squared speed in those bands, by Boltzmann's weights. Their kT is set to two fifths of the phonons' energy, so that a parabolic band's current would be carried at that energy.", "For the coupling and the range of masses, a band is taken as a parabola in each direction, which understates α and the polaron's mass where it flattens further out. Where it doesn't reach the phonons' energy, the parabola is fitted where it comes nearest to that, and is rough. In the coupling, a split-off band counts by its Boltzmann factor at 300 K, or is left out if it's over 0.04 eV away and flat in some direction. A polaron's mass is the conductivity mass times the factor that Feynman's whole solution gives for the ellipsoid that best fits its band.", "The remaining notes are on the crystal's structure and ground state.", "The crystal lies 25 meV per atom above another structure of this formula, one from our own calculations in space group Cmc2_1."]}, "run_times": {"this_property": ["r²SCAN DFPT Γ-point phonons, permittivity and Born charges with their ground state (16 atoms, 48 k-points, further k-points of its own for the field's response): 60 s on 16 vCPUs (AMD EPYC).", "r²SCAN single point with band energies, 11 runs (16 atoms, 48 k-points): from 9 s to 77 s (both of those: bands at 7 k-points) on 4 vCPUs, summing to 3.8 min.", "Together these used 31 vCPU-minutes."]}}